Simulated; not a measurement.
{"formula": "RbLi2TeCl", "space_group": "I4mm", "property": "spin–orbit splittings at the band edges", "method": {"name": "r²SCAN with spin–orbit coupling", "program": "dft", "known_error": "In our tests on 11 semiconductors with no atom heavier than tellurium, r²SCAN's split-off energies were typically 5% under the measured ones (in Carrier and Wei, arXiv:cond-mat/0403409), while its gaps are usually too narrow, and its spin splittings have had only one test against measurement (Sakano et al., arXiv:1205.3005)."}, "notes": ["The bands, and so the gap, were made self-consistent with spin–orbit coupling, with no atom moved.", "Coordinates of k are in the reciprocal axes of the conventional cell.", "The remaining notes are on the crystal's structure and ground state.", "The gap in r²SCAN+rVV10 is typically 20 to 30% too narrow, by our tests."], "structure": {"cell": {"a": 4.45, "c": 13.688}, "sites": [["Rb", "2a", 0, 0, 0], ["Li", "4b", 0, 0.5, 0.2484], ["Te", "2a", 0, 0, 0.6412], ["Cl", "2a", 0, 0, 0.3423]], "relaxed_in": "r²SCAN+rVV10", "starting_structure": "a calculated one from the Alexandria database"}, "values": {"r²SCAN_gap_without_the_coupling_eV": 2.72, "r²SCAN_gap_with_the_coupling_eV": 2.64, "valence_top_at": "zone-boundary point k = (0, 0, 1)", "conduction_bottom_at": "Γ", "valence_spin_splitting_meV": 0, "valence_spin_splitting_coefficient_α_eV_Å": "under 0.05", "conduction_spin_splitting_meV": 0, "conduction_spin_splitting_coefficient_α_eV_Å": "under 0.05"}, "ground_state": {"method": "r²SCAN+rVV10", "program": "dft", "energy_above_hull_meV_per_atom": 68, "magnetic_order": "none"}, "notes_on_the_results": {"notes": ["Without the coupling, neither edge is a threefold level that lies clear of the other bands, so no split-off energy is given.", "Spins at the valence edge: the band's two branches lie within 1 meV of each other. Near the zone-boundary point k = (0, 0, 1) they have no splitting that is linear in k, or one with a coefficient under 0.05 eV Å.", "Spins at the conduction edge: the band's two branches lie within 1 meV of each other. Near Γ they have no splitting that is linear in k, or one with a coefficient under 0.05 eV Å. The fit gives about 0.029, which is too small to be resolved here."]}, "run_times": {"this_property": ["r²SCAN single point, 2 runs (5 atoms): 5 s (75 k-points) and 14 s (288 k-points) on 4 vCPUs (Intel Xeon).", "r²SCAN single point with band energies, 2 runs (5 atoms, 75 k-points): 6 s (bands at 20 k-points) and 14 s (bands at 54 k-points) on 4 vCPUs (Intel Xeon).", "r²SCAN+SOC single point with band energies (5 atoms, 75 k-points, with a search for the band edges over many further k-points): 11 s on 16 vCPUs (Intel Xeon).", "Together these used 5.5 vCPU-minutes."]}}